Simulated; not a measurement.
{"formula": "LaNi8Si3", "space_group": "C2/c", "property": "electric field gradients and quadrupole couplings", "method": {"name": "r²SCAN", "program": "our DFT code", "known_error": "In our tests on 74 crystals, 83 quadrupole couplings of various elements lay typically 10% from the measured ones, and within 25% four times in five, though small ones can be far off."}, "notes": ["The gradients are for atoms at rest. Vzz is the tensor's principal value of largest size. A coupling is the size of eQVzz/h, for the isotope's tabulated quadrupole moment Q (Stone, IAEA, INDC(NDS)-0833, 2021). A site's number counts its element's sites in the structure's order."], "caution": "Some of these results are doubtful; see the notes after them.", "structure": {"cell": {"a": 6.308, "b": 13.763, "c": 7.485, "beta": 113.5}, "sites": [["La", "4e", 0, 0.3679, 0.25], ["Ni", "4a", 0, 0, 0], ["Ni", "4e", 0, 0.8771, 0.25], ["Ni", "8f", 0.0222, 0.1665, 0.4195], ["Ni", "8f", 0.1376, 0.2915, 0.6709], ["Ni", "8f", 0.1391, 0.4244, 0.9289], ["Si", "4c", 0.25, 0.25, 0], ["Si", "8f", 0.2263, 0.0477, 0.3237]], "relaxed_in": "r²SCAN", "starting_structure": "a guess, made by putting other elements into another crystal's structure, and relaxing or resizing it with learned potentials"}, "values": {"sites": {"La": {"Vzz_1e21_V_per_m2": 2.5, "asymmetry": 0.07, "Vzz_axis": "towards a neighbouring Ni", "isotope": "139La", "quadrupole_coupling_size_MHz": 12.4, "highest_NQR_line_MHz": 2.66}, "Ni1": {"Vzz_1e21_V_per_m2": -4.32, "asymmetry": 0.6, "isotope": "61Ni", "quadrupole_coupling_size_MHz": 16.9, "highest_NQR_line_MHz": 8.95}, "Ni2": {"Vzz_1e21_V_per_m2": -1.16, "asymmetry": 0.29, "isotope": "61Ni", "quadrupole_coupling_size_MHz": 4.53, "highest_NQR_line_MHz": 2.3}, "Ni3": {"Vzz_1e21_V_per_m2": -1.34, "asymmetry": 0.76, "isotope": "61Ni", "quadrupole_coupling_size_MHz": 5.25, "highest_NQR_line_MHz": 2.87}, "Ni4": {"Vzz_1e21_V_per_m2": 2.49, "asymmetry": 0.51, "isotope": "61Ni", "quadrupole_coupling_size_MHz": 9.76, "highest_NQR_line_MHz": 5.09}, "Ni5": {"Vzz_1e21_V_per_m2": -2.46, "asymmetry": 0.4, "isotope": "61Ni", "quadrupole_coupling_size_MHz": 9.65, "highest_NQR_line_MHz": 4.95}, "Si1": {"Vzz_1e21_V_per_m2": 2.58, "asymmetry": 0.58}, "Si2": {"Vzz_1e21_V_per_m2": 1.22, "asymmetry": 0.6}}}, "ground_state": {"method": "r²SCAN", "program": "our DFT code", "energy_above_hull_meV_per_atom": 22, "magnetic_order": "none"}, "notes_on_the_results": {"notes": ["The gradient at Ni1, Ni2, Ni3, Ni4 and Ni5 is less sure than the known error says. In our repeats of gradients over 0.3 × 10²¹ V/m² that passed our other checks, our DFT code's and VASP's sizes differed by over a quarter at 17 of 48 sites of Ni and 12 of 44 of Ir, against 4% of all others.", "At Ni1, Ni2, Ni3, Ni4, Ni5, Si1 and Si2, a coarser mesh of k-points may change the gradient by up to a quarter, or by 0.04 × 10²¹ V/m² where it is small."]}, "run_times": {"this_property": ["Our DFT code, r²SCAN single point with electric field gradients, 2 runs (24 atoms): 80 s (375 k-points) and 91 s (720 k-points) on 16 vCPUs (Intel Xeon)."]}}